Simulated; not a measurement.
{"formula": "RuPtAs6", "space_group": "C2/m", "property": "electric field gradients and quadrupole couplings", "method": {"name": "r²SCAN", "program": "dft", "known_error": "In our tests on 74 crystals, 83 quadrupole couplings of various elements lay typically 10% from the measured ones, and within 25% four times in five, though small ones can be far off."}, "notes": ["The gradients are for atoms at rest. Vzz is the tensor's principal value of largest size. A coupling is the size of eQVzz/h, for the isotope's tabulated quadrupole moment Q (Stone, IAEA, INDC(NDS)-0833, 2021). A site's number counts its element's sites in the structure's order.", "Spin–orbit coupling is left out, which can move the gradients at and beside Pt. In our tests it moved some heavy elements' by next to nothing, and Bi's in Bi₂Se₃ by over half."], "caution": "Some of these results are doubtful; see the notes after them.", "structure": {"cell": {"a": 12.077, "b": 8.547, "c": 8.543, "beta": 134.94}, "sites": [["Ru", "4e", 0.25, 0.25, 0], ["Pt", "4f", 0.25, 0.25, 0.5], ["As", "4i", 0.1454, 0, 0.5023], ["As", "4i", 0.1584, 0, 0.8053], ["As", "8j", 0.0051, 0.3549, 0.6562], ["As", "8j", 0.1449, 0.1513, 0.1401]], "relaxed_in": "r²SCAN", "starting_structure": "a guess, made by putting other elements into another crystal's structure, and relaxing or resizing it with learned potentials"}, "values": {"sites": {"Ru": {"Vzz_1e21_V_per_m2": -1.33, "asymmetry": 0.53, "isotope": "101Ru", "quadrupole_coupling_size_MHz": 14.8, "highest_NQR_line_MHz": 4.22}, "Pt": {"Vzz_1e21_V_per_m2": null}, "As1": {"Vzz_1e21_V_per_m2": -4.22, "asymmetry": 0.46, "Vzz_axis": "along b", "isotope": "75As", "quadrupole_coupling_size_MHz": 31.7, "highest_NQR_line_MHz": 16.4}, "As2": {"Vzz_1e21_V_per_m2": -22.7, "asymmetry": 0.57, "Vzz_axis": "along b", "isotope": "75As", "quadrupole_coupling_size_MHz": 171, "highest_NQR_line_MHz": 89.8}, "As3": {"Vzz_1e21_V_per_m2": -15.0, "asymmetry": 0.42, "Vzz_axis": "towards a neighbouring Ru", "isotope": "75As", "quadrupole_coupling_size_MHz": 113, "highest_NQR_line_MHz": 58.0}, "As4": {"Vzz_1e21_V_per_m2": -14.9, "asymmetry": 0.44, "Vzz_axis": "towards a neighbouring Ru", "isotope": "75As", "quadrupole_coupling_size_MHz": 112, "highest_NQR_line_MHz": 57.6}}}, "ground_state": {"method": "r²SCAN", "program": "dft", "energy_above_hull_meV_per_atom": 0, "magnetic_order": "none"}, "notes_on_the_results": {"notes": ["In 10²¹ V/m², Vzz comes out as −3.59 (asymmetry 0.64) at Pt. That isn't given as a value, since it's what is left of large parts that cancel, on which our codes have disagreed.", "By Löwdin's projections, As2's p orbital along the axis of Vzz holds 1.30 electrons, and the two across it 1.01 each on average; As3's p orbital along the axis of Vzz holds 1.24 electrons, and the two across it 1.05 each on average; As4's p orbital along the axis of Vzz holds 1.24 electrons, and the two across it 1.05 each on average. These counts move charge from anions to cations, so they compare only between sites with like neighbours, and to about 0.03 electron. In our tests such counts followed large changes of a gradient, but not always those of about 10%.", "At Ru, a coarser mesh of k-points may change the gradient by up to a quarter, or by 0.04 × 10²¹ V/m² where it is small.", "The remaining notes are on the crystal's structure and ground state.", "The ground state's bands, in r²SCAN, touch or overlap only slightly, and that functional can close a real gap."]}, "run_times": {"this_property": ["r²SCAN single point with electric field gradients, 2 runs (16 atoms): 20 s (256 k-points) and 37 s (648 k-points) on 16 vCPUs (AMD EPYC).", "r²SCAN single point (16 atoms, 256 k-points): 50 s on 16 vCPUs (Intel Xeon).", "Together these used 29 vCPU-minutes."]}}